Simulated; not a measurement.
{"formula": "ErFeO3", "space_group": "Pnma", "property": "band gap", "method": {"name": "HSE06, without phonons or spin–orbit coupling", "program": "our DFT code", "known_error": "In our tests on 44 magnetic insulators of 3d metals, HSE06 missed the measured gap, mostly an edge of absorption, by 0.7 eV on average, and was usually too wide."}, "notes": ["Real 4f levels can lie within the gap, and absorb light below it.", "Excitations within a partly filled d shell can absorb light far below this gap.", "Coordinates of k are in the reciprocal axes of the conventional cell.", "The remaining notes are on the crystal's structure and ground state.", "Er is calculated as trivalent, with its 4f electrons held in the core, so their moment and levels are left out. Its PAW file is pslibrary's, regenerated with an added f projector that was set by agreement with VASP.", "r²SCAN+U can choose the wrong magnetic order, or give one to a crystal that really has none."], "values": {"band_gap_eV": 3.66, "gap_type": "direct", "valence_top_at": "zone-boundary point k = (0, 0.5, 0.5)", "conduction_bottom_at": "zone-boundary point k = (0, 0.5, 0.5)", "least_direct_gap_eV": 3.66, "sizes_of_the_largest_moments_within_atomic_spheres_μB": {"Fe": 3.98}}, "measured": ["Measured on ErFeO3 (Pnma): band gap 2.1 eV (nanostructure).", "Measured: ordered moment 4.62 μB (for Fe, 43 K, neutron powder diffraction).", "Measured: ordered moment 4.6 μB (orthorhombic perovskite, for Fe, neutron diffraction).", "Measured: ordered moment 4.6 μB (for Fe, 43 K)."], "structure": {"cell": {"a": 5.575, "b": 7.587, "c": 5.23}, "sites": [["Er", "4c", 0.0716, 0.25, 0.4789], ["Fe", "4a", 0, 0, 0], ["O", "4c", 0.4555, 0.25, 0.6194], ["O", "8d", 0.1941, 0.561, 0.6907]], "relaxed_in": "r²SCAN+U (U = 2.5 eV on Fe)", "starting_structure": "a measured one from the Crystallography Open Database"}, "ground_state": {"method": "r²SCAN+U", "program": "our DFT code", "energy_above_hull_meV_per_atom": 0, "band_gap_eV": 2.7, "magnetic_order_without_4f_moments": "antiferromagnetic"}, "run_times": {"this_property": ["Our DFT code, HSE06 single point (20 atoms, 32 k-points, spin-polarised): 2.0 min on 16 vCPUs (AMD EPYC)."]}}